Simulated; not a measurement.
{"formula": "IrGe", "space_group": "Pnma", "property": "Raman spectrum", "method": {"name": "harmonic modes at Γ, from force constants by perturbation theory in r²SCAN", "program": "The DFT code, with our own scripts for the modes and their symmetries", "known_error": "In our tests on 8 metals, half of 23 measured Raman lines were met within 2.1%, but three were 13 to 15% off."}, "notes": ["The lines' areas aren't calculated.", "The k-points can move a metal's low modes far: in our tests a denser mesh raised one by half in one metal, and made a large imaginary one real in another.", "The values leave out spin–orbit coupling."], "caution": "Some of these results are doubtful; see the notes after them.", "values": {"lines_allowed_by_symmetry": 12, "strongest_line_cm-1": null, "strongest_line_percent_of_area": null, "strongest_line_efficiency_1e-9_per_cm_per_sr": null, "total_efficiency_1e-9_per_cm_per_sr": null, "lines": [{"frequency_cm-1": 69, "symmetry": "B1g", "kinetic_energy_and_motion": "Ir 81%, Ge 19%"}, {"frequency_cm-1": 82, "symmetry": "Ag", "kinetic_energy_and_motion": "Ir 99%"}, {"frequency_cm-1": 103, "symmetry": "Ag", "kinetic_energy_and_motion": "Ir 72%, Ge 28%"}, {"frequency_cm-1": 188, "symmetry": "Ag", "kinetic_energy_and_motion": "Ge 82%, Ir 18%; stretches Ir–Ge"}, {"frequency_cm-1": 209, "symmetry": "B3g", "kinetic_energy_and_motion": "Ge 90%"}, {"frequency_cm-1": 216, "symmetry": "B1g", "kinetic_energy_and_motion": "Ge 81%, Ir 19%; stretches Ir–Ge"}, {"frequency_cm-1": 218, "symmetry": "B2g", "kinetic_energy_and_motion": "Ge 71%, Ir 29%; stretches Ir–Ge"}, {"frequency_cm-1": 226, "symmetry": "Ag", "kinetic_energy_and_motion": "Ge 89%; stretches Ir–Ge"}, {"frequency_cm-1": 252, "symmetry": "B2g", "kinetic_energy_and_motion": "Ge 84%, Ir 16%; stretches Ir–Ge"}], "other_lines_cm-1": [102, 133, 150], "optical_modes_by_where_symmetry_allows_them": {"Raman": "4Ag + 2B1g + 4B2g + 2B3g", "infrared": "3B1u + B2u + 3B3u", "neither Raman nor infrared": "2Au"}}, "structure": {"cell": {"a": 5.573, "b": 3.562, "c": 6.294}, "sites": [["Ir", "4c", 0.0014, 0.25, 0.2093], ["Ge", "4c", 0.193, 0.25, 0.5772]], "relaxed_in": "r²SCAN", "starting_structure": "a measured one from the Crystallography Open Database"}, "ground_state": {"method": "r²SCAN", "program": "dft", "energy_above_hull_meV_per_atom": 0, "magnetic_order": "none"}, "notes_on_the_results": {"notes": ["Of the 12 lines, 9 are described in full.", "In r²SCAN the crystal has no gap, so any laser would be in resonance.", "A separate calculation of its harmonic spectrum, by frozen waves, found no imaginary mode at its own wavevectors.", "The remaining notes are on the crystal's structure and ground state.", "Learned potentials relaxed some other structures of this formula and put them higher, and DFT didn't calculate them, so one may still be lower."]}, "run_times": {"this_property": ["r²SCAN DFPT Γ-point phonons with their ground state (8 atoms, 672 k-points): 7.8 min on 16 vCPUs (Intel Xeon)."]}}